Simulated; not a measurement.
{"formula": "HfOS", "space_group": "P2_13", "property": "spin–orbit splittings at the band edges", "method": {"name": "r²SCAN with spin–orbit coupling", "program": "dft", "known_error": "In our tests on 11 semiconductors with no atom heavier than tellurium, r²SCAN's split-off energies were typically 5% under the measured ones (in Carrier and Wei, arXiv:cond-mat/0403409), while its gaps are usually too narrow, and its spin splittings have had only one test against measurement (Sakano et al., arXiv:1205.3005)."}, "notes": ["The bands, and so the gap, were made self-consistent with spin–orbit coupling, with no atom moved.", "Coordinates of k are in the reciprocal axes of the conventional cell.", "The remaining notes are on the crystal's structure and ground state.", "The gap in r²SCAN is typically 20 to 30% too narrow, by our tests.", "With spin–orbit coupling a gap in r²SCAN is usually too narrow, so it needn't be nearer the real one than the gap without."], "caution": "The crystal's structure or ground state is in some doubt; see the notes after the results.", "structure": {"cell": {"a": 5.681}, "sites": [["Hf", "4a", 0.32, 0.32, 0.32], ["O", "4a", 0.9048, 0.9048, 0.9048], ["S", "4a", 0.5812, 0.5812, 0.5812]], "relaxed_in": "r²SCAN", "starting_structure": "a calculated one from the Materials Project"}, "values": {"r²SCAN_gap_without_the_coupling_eV": 3.29, "r²SCAN_gap_with_the_coupling_eV": 3.18, "valence_top_at": "near k = (0.01, 0.01, 0.01)", "conduction_bottom_at": "near k = (0.4, 0.4, 0.4)", "valence_split_off_energy_eV": 0.2, "valence_spin_splitting_meV": 1, "conduction_spin_splitting_meV": 74}, "ground_state": {"method": "r²SCAN", "program": "dft", "energy_above_hull_meV_per_atom": 0, "magnetic_order": "none"}, "notes_on_the_results": {"notes": ["Without the coupling, the valence edge at Γ is a threefold level. With it, the edge there is fourfold, counting spins, and a twofold level lies 203 meV lower, which is the split-off energy.", "Without the coupling, the conduction edge isn't a threefold level that lies clear of the other bands, so it gets no split-off energy.", "Spins at the valence edge: the band's two branches lie 1.2 meV apart. The edge lies 0.010 Å⁻¹ from Γ, where time reversal makes them meet, and under 1 meV higher than the band there. At Γ the level is fourfold, or nearly, so no one Rashba coefficient describes it.", "Spins at the conduction edge: the band's two branches lie 74 meV apart. The edge lies 0.190 Å⁻¹ from R, where time reversal makes them meet, and 134 meV lower than the band there. That is more than the splitting, so the edge has been moved by something else, and no Rashba coefficient describes it.", "The remaining notes are on the crystal's structure and ground state.", "Learned potentials relaxed some other structures of this formula and put them higher, and DFT didn't calculate them, so one may still be lower."]}, "run_times": {"this_property": ["r²SCAN+SOC single point with band energies (12 atoms, 54 k-points, with a search for the band edges): 2.0 min on 16 vCPUs (AMD EPYC)."]}}